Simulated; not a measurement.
{"what": "Modifying a surface, as before an etch: added O, on bare NiSi(010), in the setting Pnma, whose b is the shortest axis", "coverage": "32 O atoms in the cell, which is 28.3 per nm², or 8 for each (1×1) cell of the unreconstructed face", "series": "The coverage changes, through 1, 4, 8, 12, 16, 24 and 32 in the cell.", "method": "Plane-wave PAW DFT in our DFT code, with a smooth cutoff centred on 570 eV, a shifted 3×3 mesh, a dipole correction, and Gaussian smearing of 0.2 eV, extrapolated to zero. Slabs and gases were relaxed in r²SCAN+rVV10. RPBE and rev-vdW-DF2 are single points on the r²SCAN+rVV10 structures and lattice, and of those only rev-vdW-DF2 has dispersion. The cell keeps the untreated lattice, so a modified layer can be strained. Energies have no zero-point, thermal or spin–orbit terms, and none is a barrier. Each slab's energy had a search for lower electronic states, spin-polarised ones included. Each gas is the lowest of a few shapes, in each functional's own lowest spin, which needn't be the measured ground state.", "starting_surface": "Ni₄₀Si₄₀, over 112.9 Å². The slab was cut from the bulk crystal, with 5 atomic layers. The lowest 2 are held at the bulk's places. This five-layer slab takes a (1×2) distortion of up to 0.5 Å, which is calculated and not a measured one, and an adsorbate can change it.", "search": "Basin hopping with short anneals, on the learned potentials PET-MAD-XS and PET-MAD-S (1.6), which have no spin, tried 24,398 structures, with the added atoms on the surface, in its bonds and beneath it. From the lowest, 200 more were tried on another learned potential. The surface's own atoms could move, but none was added or lost. A structure didn't count if a molecule had come off, if two like added atoms had bonded, if one lay among the held atoms, or if it stood over 6 Å above the starting top. DFT calculated 18 of them and relaxed 6, with PET-MAD-S choosing the optimiser's steps. DFT ranked them without spin, apart from the few that had a search for lower states, and then tried 17 of the others again with spin. The lowest in this cell needn't be the real surface's form, nor one that it can reach.", "known_errors": "This surface's values haven't been checked against measurements. On elemental metals, r²SCAN+rVV10 overbound 14 measured adatoms by a mean 12% of their bonds (0.41 eV), and RPBE erred by 5%. Against nine measured enthalpies of reactions among main-group gases, the bare electronic energies were off by a mean 2% (0.16 eV) in r²SCAN+rVV10, 8% in RPBE, 5% in rev-vdW-DF2 and 2% in HSE06. Against four of tungsten's fluorides, which also lack spin–orbit coupling, r²SCAN+rVV10 overbound by a mean 7% (0.9 eV). Removal energies haven't been checked against measurements, and aren't etch rates. They can jump by several eV between coverages, with how well the hole heals. Of about 1,600 whose remaining atoms another calculation also reached, a fifth were over 10% lower with the rest in its lowest known form. RPBE's removal energies can be far below the others'. In one test each on Si, TiN and HfO₂, relaxing the slabs in RPBE at its own volume raised them by 1, 5 and 19% (up to 0.65 eV), which closed under a fifth of that difference. A second search, twice as hard and from another seed, ended over 0.05 eV a cell above or below the first in 3 of 78 plain overlayers, and in 33 of 76 rebuilt layers. Those 33 differed by a median 3% of the mean reaction energy (0.04 eV), and four by over 10%. On the same structures and one k-point, VASP differed from our DFT code by a mean 0.7% in both 173 reaction energies (0.01 eV) and 100 removal energies (0.03 eV). Lower structures can still have been missed. A rebuilt layer's shift of levels depends on the structure that its search ended in, which all the methods share. In 76 such layers a second search moved it by a mean 22% (0.24 eV) in r²SCAN+rVV10, and by up to 2 eV, with a change of sign. It moved 78 plain overlayers' shifts by a mean 4%, and seven of those by 0.05 to 0.5 eV.", "doubts": ["Some of these results are doubtful; see the notes after them."], "lowest_structure_in_r²SCAN+rVV10": "Back bonds broken in the cell: 101. Added atoms that lie beneath a neighbour: 18. Atoms other than H, N, O, S and halogens that lie over 1.2 Å from the starting places that they best match: 13 Ni (up to 3.5 Å) and 20 Si (up to 5.0 Å; 16 lifted by over 1.5 Å, and at most 4.9). With so many moved, another matching of the atoms could give far fewer broken and new bonds. New bonds among the surface's own atoms: 27 Ni–Ni and 26 Ni–Si.", "reaction_energies_eV (negative is downhill)": [{"reaction": "1/2 O₂(g) → O(surface)", "mean_from_the_starting_surface": {"r²SCAN+rVV10": -4.01, "RPBE": -3.37, "rev-vdW-DF2": -3.8}, "methods_on_its_sign": "they agree", "mean_from_24_to_32_in_the_cell": {"r²SCAN+rVV10": -3.93, "RPBE": -3.26, "rev-vdW-DF2": -3.69}}, {"reaction": "O(g) → O(surface)", "mean_from_the_starting_surface": {"r²SCAN+rVV10": -6.84, "RPBE": -6.26, "rev-vdW-DF2": -6.88}, "methods_on_its_sign": "they agree"}, {"reaction": "H₂O(g) → O(surface) + H₂(g)", "mean_from_the_starting_surface": {"r²SCAN+rVV10": -1.52, "RPBE": -1.01, "rev-vdW-DF2": -1.37}, "methods_on_its_sign": "they agree"}], "taking_off_an_atom": {"about": "The energy to take one atom of the surface into the gas, alone or with ligands from within 5 Å. PET-MAD-S ranked up to 12 unlike atoms that have enough within that reach, mostly with only their own and the nearest others, and DFT relaxed what the easiest of those left behind. That had no further search, so each value is an upper bound on its reaction's energy in this cell. A lone atom was taken from a modified site. Bonds and moves are net changes, since a like atom can drop into the hole. Only these products were tried.", "from_this_surface": [{"leaves_as": "Ni(g)", "its_unpaired_electrons_in_r²SCAN+rVV10": 2, "energy_eV": {"r²SCAN+rVV10": 4.94, "RPBE": 4.1, "rev-vdW-DF2": 5.0}, "methods_on_the_sign": "they agree", "bonds_cut": {"Ni–Ni": 6, "Ni–Si": 3}, "net_bonds_gained_by_the_rest": {"Ni–Ni": 1, "Ni–Si": 2, "Ni–O": -1}, "atoms_tried": 6, "largest_move_of_the_rest_Å": 1.13, "doubts": ["Some of these results are doubtful; see the notes after them."], "notes_on_the_results": {"doubts": ["It's magnetic in r²SCAN+rVV10 (2.2 μB over all atoms) but hardly or not at all in RPBE, so that may be r²SCAN's known excess of magnetism."]}}, {"leaves_as": "NiO(g)", "its_unpaired_electrons_in_r²SCAN+rVV10": 2, "energy_eV": {"r²SCAN+rVV10": 7.71, "RPBE": 6.4, "rev-vdW-DF2": 7.21}, "methods_on_the_sign": "they agree", "bonds_cut": {"Ni–Ni": 6, "Ni–Si": 3, "Si–O": 1, "Ni–O": 2}, "net_bonds_gained_by_the_rest": {"Ni–Ni": 1, "Ni–Si": 2}, "its_ligands": "It had none of its 1 ligand, and took 1 from other atoms.", "atoms_tried": 12, "largest_move_of_the_rest_Å": 1.12, "doubts": ["Some of these results are doubtful; see the notes after them."], "notes_on_the_results": {"doubts": ["It's magnetic in r²SCAN+rVV10 (2.4 μB over all atoms) but hardly or not at all in RPBE, so that may be r²SCAN's known excess of magnetism."]}}, {"leaves_as": "SiO(g)", "its_unpaired_electrons_in_r²SCAN+rVV10": 0, "energy_eV": {"r²SCAN+rVV10": 6.96, "RPBE": 5.07, "rev-vdW-DF2": 6.07}, "methods_on_the_sign": "they agree", "bonds_cut": {"Si–O": 4}, "net_bonds_gained_by_the_rest": {"Si–O": 2}, "its_ligands": "It had 1 of its 1 ligand already.", "atoms_tried": 12, "largest_move_of_the_rest_Å": 3.79, "doubts": ["Some of these results are doubtful; see the notes after them."], "notes_on_the_results": {"doubts": ["It's magnetic in r²SCAN+rVV10 (2.9 μB over all atoms) but hardly or not at all in RPBE, so that may be r²SCAN's known excess of magnetism."]}}], "from_the_starting_surface": [{"leaves_as": "Ni(g)", "its_unpaired_electrons_in_r²SCAN+rVV10": 2, "energy_eV": {"r²SCAN+rVV10": 5.79, "RPBE": 5.2, "rev-vdW-DF2": 5.89}, "methods_on_the_sign": "they agree", "bonds_cut": {"Ni–Si": 4}, "atoms_tried": 3, "largest_move_of_the_rest_Å": 0.39, "with_the_rest_in_its_lowest_known_form": {"about": "Another calculation reached a lower structure of the remaining atoms, by taking NiO off the surface with added O (1 in the cell). Getting there from this one may take several hops, which weren't calculated.", "energy_eV": {"r²SCAN+rVV10": 5.63, "RPBE": 5.11, "rev-vdW-DF2": 5.75}}}]}, "the_modified_layer": {"about": "All in r²SCAN+rVV10, as means over each group. For the surface's own atoms, two numbers are the values before and after the modification. Bonds are judged by distance. A back bond joins two of the starting surface's atoms, other than H and terminal groups, and counts as broken once it's 25% longer or another atom has gone into it. ICOHP (more negative for a stronger covalent bond, and not a bond energy) and the bond order ICOBI come from our DFT code's own, still provisional projection, and compare only between bonds of the same elements. Bader's charges are left out where their basins are in doubt. Löwdin's depend on the projection, and show only trends.", "added_atoms": [{"atoms": "14 O, bonded to 2 Si", "height_over_those_Å": 0.6, "Bader_charge_e": -1.67, "Löwdin_charge_e": -0.81, "O–Si": {"length_Å": 1.632, "ICOHP_eV": -8.91, "ICOBI": 0.76}}, {"atoms": "13 O, bonded to 2 Si, with at least one of those over 0.6 Å above it", "height_over_those_Å": -0.26, "Bader_charge_e": -1.69, "Löwdin_charge_e": -0.82, "O–Si": {"length_Å": 1.625, "range_Å": [1.58, 1.67], "ICOHP_eV": -8.84, "ICOBI": 0.74}}, {"atoms": "4 O, bonded to 1 Ni and 2 Si, with at least one of those over 0.6 Å above it", "height_over_those_Å": 0.11, "Bader_charge_e": -1.66, "Löwdin_charge_e": -0.81, "O–Ni": {"length_Å": 2.115, "range_Å": [1.97, 2.2], "ICOHP_eV": -1.14, "ICOBI": 0.13}, "O–Si": {"length_Å": 1.651, "range_Å": [1.61, 1.7], "ICOHP_eV": -8.4, "ICOBI": 0.69}}, {"atoms": "1 O, bonded to 2 Ni and 1 Si, with at least one of those over 0.6 Å above it", "height_over_those_Å": 0.59, "Bader_charge_e": -1.46, "Löwdin_charge_e": -0.89, "O–Si": {"length_Å": 1.597, "ICOHP_eV": -10.21, "ICOBI": 0.88}, "O–Ni": {"length_Å": 1.927, "range_Å": [1.88, 1.97], "ICOHP_eV": -2.15, "ICOBI": 0.24}}], "lowest_and_highest_added_atom_over_the_starting_top_Å": [-0.39, 4.13], "mean_distance_to_the_nearest_like_added_atom_Å": {"O": 2.6}, "the_surface's_atoms": [{"atoms": "6 Ni, bonded to 1 O of the added atoms", "rise_Å": -0.72, "Bader_charge_e": [-0.5, 0.0], "change_of_Löwdin_charge_e": -0.02, "size_of_the_Hirshfeld_moment_μB": [0, 0.2], "back_bonds_an_atom": {"before": 4.8, "kept": 0.7, "broken": 4.2, "new": {"Ni": 2.5, "Si": 1.5}}, "kept_back_bonds": {"to": "Si", "length_Å": [2.332, 2.264], "ICOHP_eV": [-1.99, -2.6], "ICOBI": [0.281, 0.428]}}, {"atoms": "1 Si, bonded to 1 O of the added atoms", "rise_Å": 1.2, "Bader_charge_e": [0.55, 1.3], "change_of_Löwdin_charge_e": 0.38, "back_bonds_an_atom": {"before": 6.0, "kept": 4.0, "broken": 2.0}, "kept_back_bonds": {"to": "Ni", "length_Å": [2.364, 2.232], "ICOHP_eV": [-1.93, -2.94], "ICOBI": [0.282, 0.445]}}, {"atoms": "1 Si, bonded to 3 O of the added atoms", "rise_Å": 1.2, "Bader_charge_e": [0.3, 2.47], "change_of_Löwdin_charge_e": 1.43, "back_bonds_an_atom": {"before": 5.0, "kept": 1.0, "broken": 4.0}, "kept_back_bonds": {"to": "Ni", "length_Å": [2.613, 2.181], "ICOHP_eV": [-1.2, -3.2], "ICOBI": [0.241, 0.509]}}, {"atoms": "1 lifted Si, bonded to 3 O of the added atoms", "rise_Å": 2.83, "Bader_charge_e": [0.79, 2.54], "change_of_Löwdin_charge_e": 1.47, "back_bonds_an_atom": {"before": 6.0, "kept": 1.0, "broken": 5.0}, "kept_back_bonds": {"to": "Ni", "length_Å": [2.268, 2.19], "ICOHP_eV": [-1.93, -3.1], "ICOBI": [0.277, 0.507]}}, {"atoms": "2 Si, bonded to 4 O of the added atoms", "rise_Å": 1.45, "Bader_charge_e": [0.28, 3.35], "change_of_Löwdin_charge_e": 2.12, "back_bonds_an_atom": {"before": 5.0, "kept": 0.0, "broken": 5.0}}, {"atoms": "12 lifted Si, bonded to 4 O of the added atoms", "rise_Å": 3.48, "Bader_charge_e": [0.48, 3.35], "change_of_Löwdin_charge_e": 2.15, "back_bonds_an_atom": {"before": 5.9, "kept": 0.0, "broken": 5.9}}], "broken_back_bonds_in_the_cell": 101, "the_cell's_net_and_summed_absolute_moments_μB": {"after": [-0.61, 2.0]}}, "levels_eV": {"work_function_before_and_after": {"r²SCAN+rVV10": [4.78, 4.64], "RPBE": [4.55, 4.43], "rev-vdW-DF2": [4.87, 4.8]}, "its_change": {"r²SCAN+rVV10": -0.14, "RPBE": -0.12, "rev-vdW-DF2": -0.07}}, "other_structures": {"others_that_r²SCAN+rVV10_relaxed_to_within_0.01_to_0.2_eV_a_cell": 3}, "structure": {"about": "Relaxed in r²SCAN+rVV10, in Cartesian Å, and without its 32 deepest atoms.", "cell": [[10.179, 0.0, 0.0], [0.0, 11.095, 0.0], [0.0, 0.0, 26.0]], "added": ["O 8.76 0.77 12.74", "O 4.06 8.96 12.72", "O 3.67 0.70 12.69", "O 8.74 9.04 12.68", "O 8.81 3.56 12.54", "O 8.80 6.29 12.49", "O 3.82 6.21 12.49", "O 3.60 3.49 12.43", "O 2.02 10.01 11.54", "O 6.96 10.48 11.41", "O 0.47 7.79 11.38", "O 0.43 2.01 11.34", "O 5.49 2.05 11.32", "O 5.65 7.57 11.13", "O 7.07 4.91 11.05", "O 2.00 5.02 10.96", "O 9.56 10.49 10.71", "O 4.45 10.45 10.62", "O 3.03 7.81 10.59", "O 8.07 2.04 10.56", "O 2.94 1.89 10.48", "O 8.15 7.78 10.42", "O 9.61 4.89 10.41", "O 4.55 4.86 10.36", "O 6.27 0.69 9.23", "O 1.12 9.18 9.23", "O 6.26 9.17 9.21", "O 6.27 3.35 9.18", "O 1.14 3.32 9.16", "O 1.03 0.71 9.08", "O 1.00 5.90 8.57", "O 9.07 10.37 8.23"], "others": ["Si 3.56 10.33 11.97", "Si 8.50 10.46 11.94", "Si 9.07 2.11 11.85", "Si 4.18 7.62 11.77", "Si 3.92 2.04 11.76", "Si 9.07 7.71 11.76", "Si 8.57 4.91 11.64", "Si 3.48 4.89 11.57", "Si 1.65 8.65 10.70", "Si 5.98 10.45 10.13", "Si 6.53 2.05 10.08", "Si 1.38 2.00 10.04", "Si 6.63 7.63 9.78", "Si 0.91 4.83 9.75", "Si 6.06 4.94 9.74", "Si 0.08 10.47 9.27", "Ni 6.28 6.33 8.06", "Ni 4.87 8.43 7.73", "Ni 2.38 6.41 7.39", "Ni 6.05 4.01 7.33", "Ni 2.23 0.66 7.33", "Ni 2.17 8.90 7.32", "Si 3.91 10.35 7.11", "Ni 3.67 3.00 7.02", "Si 4.23 5.33 6.85", "Si 8.08 5.40 6.82", "Ni 6.13 0.01 6.81", "Ni 0.14 5.71 6.80", "Si 8.94 10.75 6.62", "Si 6.38 8.10 6.14", "Si 6.05 2.04 5.99", "Ni 8.31 1.63 5.85", "Ni 3.77 7.43 5.81", "Ni 8.51 7.49 5.77", "Ni 4.03 0.99 5.70", "Ni 6.10 5.98 5.69", "Si 2.00 2.32 5.69", "Ni 0.51 0.61 5.65", "Si 1.39 7.47 5.60", "Ni 10.15 3.30 5.53", "Ni 2.40 4.56 5.41", "Ni 7.33 3.84 5.34", "Ni 10.17 9.29 5.30", "Ni 7.48 9.87 5.27", "Ni 2.45 10.08 5.25", "Ni 4.94 9.54 5.25", "Ni 4.90 3.83 5.18", "Ni 9.17 5.29 4.75"]}, "notes_on_the_results": {"doubts": ["It's magnetic in r²SCAN+rVV10 (2.0 μB over all atoms) but hardly or not at all in RPBE, so that may be r²SCAN's known excess of magnetism."]}, "run_times": ["r²SCAN+rVV10 relaxation of the starting surface in our DFT code, with other functionals' single points (80 atoms): 3,146 s on 16 vCPUs (Intel Xeon).", "r²SCAN+rVV10 relaxations of a gas in our DFT code, with other functionals' single points, 7 runs (1 to 3 atoms): 29 to 1,726 s each on 8 vCPUs (AMD EPYC).", "r²SCAN+rVV10 relaxations with the treatment undone, in our DFT code (80 atoms): 304 s on 32 vCPUs (Intel Xeon).", "r²SCAN+rVV10 relaxations of the surfaces that products leave behind, in our DFT code, with other functionals' single points, 2 runs (79 to 110 atoms): 815 to 12,654 s each on 32 vCPUs (Intel Xeon).", "basin hopping on the learned potentials PET-MAD-XS and PET-MAD-S (1.6), 2 runs (112 atoms): 1,530 to 5,148 s each on 16 vCPUs (AMD EPYC).", "random changes to structures, with no calculation: 9 s on 4 vCPUs (AMD EPYC).", "relaxations with a learned potential, and not DFT (112 atoms): 35 s on one shared H100.", "r²SCAN+rVV10 relaxations of a coverage's candidates in our DFT code, with other functionals' single points, 2 runs (112 atoms): 12,168 to 16,013 s each on 32 vCPUs (Intel Xeon)."]}